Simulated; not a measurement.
{"material": "PbSn₀.₅Ti₀.₅O₃/LaGaO₃ on LaGaO₃(001)", "family": "junctions of perovskite oxides", "design": {"substrate": "LaGaO3", "face": "001", "first": "PbSn0.5Ti0.5O3", "second": "LaGaO3"}, "junction": "PbSn₀.₅Ti₀.₅O₃/LaGaO₃ on LaGaO₃(001)", "structure": "perovskite", "substrate": "LaGaO₃", "face": "(001)", "method": {"program": "dft", "version": "0.2.0 for most permittivities and relaxations of superlattices", "settings": "PAW at 520 eV. Each layer is relaxed in r²SCAN as a strained bulk crystal. Its band edges are those of a dielectric-dependent hybrid, which is PBE0 with its share of exact exchange set once to the inverse of the layer's electronic permittivity in r²SCAN. r²SCAN adds the shifts from a finer k-mesh and from spin–orbit coupling. The potentials at the atoms of an r²SCAN superlattice line up the two layers, whose middles are held while the interfaces relax, and the barriers are the mean of its two interfaces'."}, "check_against_measurements": {"summary": "The barrier for holes was compared with five measured junctions (Schafranek et al., 2011; Treske et al., 2015; Baniecki et al., 2017; Kim et al., 2019; Hoffmann et al., 2026), which are too few for a verdict. Two of the five are photoemission values that their authors think 0.3 and 0.4 eV too small, and two more junctions were left out since laboratories disagree. Its mean error was 0.58 eV in a value, more than the measured values' mean size of 0.34 eV, and 0.43 eV in a change between two junctions, which beats predicting no change (0.73 eV) only through one of the five. Two barriers calculated as 1.1 eV were measured as 0.16 and 0.30 eV, and one calculated as −0.54 eV as 0.15 eV. HSE06, which hadn't been chosen beforehand, did better on the same five, with 0.37 eV in a value and 0.16 eV in a change. The barrier for electrons did worse than predicting no change, with a mean error of 1.2 eV on six junctions, whose values were derived from valence offsets and gaps, or from tunnelling fits that their authors call underestimates (Kim et al., 2017 and 2019; Cho et al., 2021). Alloys and the gaps are unchecked.", "properties": {"barrier for holes": {"bar": "missed, with too few cases, an error in a change of 0.43 eV, against a bar of 0.35 and 0.73 for predicting no change, and an error in a value of 0.58 eV, against a bar of 0.17", "least_change_taken_as_resolved": "0.75 eV"}}, "failed": {"barrier for electrons": "an error in a change of 0.83 eV, against a bar of 0.13 and 0.27 for predicting no change"}}, "warnings": "An alloy is one small ordered cell, the interfaces are undoped, and the atoms don't vibrate. Whether a layer could be grown, or would relax its strain, separate or take another structure, is untested. Each bulk layer keeps a centre of inversion, so a ferroelectric is calculated unpolarised. The superlattice's free planes can polarise. In five junctions with a titanate, barring their moves in the plane changed the r²SCAN line-up by up to 0.05 eV. Relaxed in the DFT code's r²SCAN, eleven alloys' lattice constants lay from 0.1% below to 0.8% above the interpolated ones, so an alloy's strains can be out by that much. Two B cations in equal amounts are in rock-salt order, whose gap may be far from a random alloy's. The layers share an AO plane at one interface and a BO₂ plane at the other, and the barriers are the mean of the two. Those planes leave no charge even where the cations' valences differ, so any electron gas is left out.", "definitions": "The barrier for electrons is the second layer's conduction edge less the first's, and that for holes is the first's valence edge less the second's. Of the four methods, the last is the result, and the only one that the check against measurements speaks of. The substrate only sets the lattice in the plane. Strain is positive under tension, against a lattice that in an alloy is interpolated linearly between calculated ones.", "barriers_from_the_first_layer_into_the_second_eV": {"r²SCAN": {"electrons": 1.339, "holes": 0.467}, "HSE06": {"electrons": 1.417, "holes": 0.777}, "dielectric-dependent hybrid": {"electrons": 1.553, "holes": 1.019}, "that hybrid with spin–orbit coupling": {"electrons": 1.773, "holes": 1.009}}, "calculated_alignment": "straddling (type I)", "layers": [{"material": "PbSn₀.₅Ti₀.₅O₃", "is_an_ordered_model_of_an_alloy": true, "strains_along_the_cell_vectors_in_the_plane_percent": [-2.7, -2.7], "principal_strains_in_the_plane_percent": [-2.7, -2.7], "strain_along_the_growth_percent": 2.97, "mean_bonds_A": {"Sn–O": 2.051, "Ti–O": 1.961}, "mean_B_O_B_angles_degrees": {"in the plane": 160.3, "across the plane": 174.9}, "electronic_permittivity_r2scan": 6.4, "share_of_exact_exchange": 0.156, "orbitals_of_the_edges_r2scan": {"valence": {"O 2p": 0.705, "Pb 6s": 0.282}, "conduction": {"O 2s": 0.203, "O 2p": 0.034, "Sn 5s": 0.094, "Ti 4s": 0.005, "Ti 3d": 0.329, "Pb 6p": 0.332}}, "gap_eV": {"r²SCAN": 2.595, "HSE06": 3.241, "dielectric-dependent hybrid": 3.25, "that hybrid with spin–orbit coupling": 3.041}, "structure_before_relaxing_A": {"symbols": ["O", "O", "O", "O", "O", "O", "O", "O", "O", "O", "O", "O", "Sn", "Ti", "Ti", "Sn", "Pb", "Pb", "Pb", "Pb"], "cell": [[5.509, 0.0, 0.0], [0.0, 5.509, 0.0], [0.0, 0.0, 8.139694]], "positions": [[1.239525, 1.514975, -0.203499], [3.994025, 1.239525, 0.203499], [1.514975, 4.269475, -0.203499], [4.269475, 3.994025, 0.203499], [0.27544, 0.0, 2.034924], [2.47906, 2.7545, 2.034924], [1.514975, 1.239525, 4.273346], [4.269475, 1.514975, 3.866348], [1.239525, 3.994025, 4.273346], [3.994025, 4.269475, 3.866348], [-0.27544, 0.0, 6.104771], [3.02994, 2.7545, 6.104771], [0.0, 0.0, 0.0], [2.7545, 2.7545, 0.0], [0.0, 0.0, 4.069847], [2.7545, 2.7545, 4.069847], [2.7545, 0.0, 2.034924], [0.0, 2.7545, 2.034924], [2.7545, 0.0, 6.104771], [0.0, 2.7545, 6.104771]]}, "structure_after_relaxing_A": {"symbols": ["O", "O", "O", "O", "O", "O", "O", "O", "O", "O", "O", "O", "Sn", "Ti", "Ti", "Sn", "Pb", "Pb", "Pb", "Pb"], "cell": [[5.509, 0.0, 0.0], [0.0, 5.509, 0.0], [-0.002755, -0.038715, 8.245124]], "positions": [[1.170791, 1.610705, 8.239377], [3.860735, 1.175461, 0.062755], [1.64551, 4.294824, 8.182369], [4.335454, 3.85958, 0.005747], [0.064621, -0.075537, 2.100519], [2.688502, 2.810679, 2.022043], [1.579576, 1.085723, 4.128309], [4.401387, 1.559681, 4.059807], [1.104858, 3.910604, 4.185317], [3.926669, 4.384562, 4.116815], [5.441624, 0.036822, 6.144605], [2.817743, 2.659606, 6.223081], [0.0, 0.0, -0.0], [2.7545, 2.7545, -0.0], [-0.001378, -0.019358, 4.122562], [2.753122, 2.735142, 4.122562], [2.735393, -0.032574, 2.064711], [0.017729, 2.767716, 2.057852], [2.770852, -0.006141, 6.180414], [-0.020484, 2.702569, 6.187273]]}}, {"material": "LaGaO₃", "is_an_ordered_model_of_an_alloy": false, "strains_along_the_cell_vectors_in_the_plane_percent": [0.0, 0.0], "principal_strains_in_the_plane_percent": [0.0, 0.0], "strain_along_the_growth_percent": -0.03, "mean_bonds_A": {"Ga–O": 1.98}, "mean_B_O_B_angles_degrees": {"in the plane": 159.9, "across the plane": 157.8}, "electronic_permittivity_r2scan": 4.63, "share_of_exact_exchange": 0.216, "orbitals_of_the_edges_r2scan": {"valence": {"O 2p": 0.931, "La 5p": 0.015, "La 5d": 0.041, "La 4f": 0.008}, "conduction": {"O 2s": 0.252, "O 2p": 0.09, "Ga 4s": 0.513, "La 5s": 0.013, "La 6s": 0.073, "La 5d": 0.049, "La 4f": 0.009}}, "gap_eV": {"r²SCAN": 4.402, "HSE06": 5.435, "dielectric-dependent hybrid": 5.822, "that hybrid with spin–orbit coupling": 5.822}, "structure_before_relaxing_A": {"symbols": ["O", "O", "O", "O", "O", "O", "O", "O", "O", "O", "O", "O", "Ga", "Ga", "Ga", "Ga", "La", "La", "La", "La"], "cell": [[5.509, 0.0, 0.0], [0.0, 5.509, 0.0], [0.0, 0.0, 7.79]], "positions": [[1.239525, 1.514975, -0.194773], [3.994025, 1.239525, 0.194773], [1.514975, 4.269475, -0.194773], [4.269475, 3.994025, 0.194773], [0.275418, 0.0, 1.9475], [2.479082, 2.7545, 1.9475], [1.239525, 1.514975, 4.089773], [3.994025, 1.239525, 3.700227], [1.514975, 4.269475, 4.089773], [4.269475, 3.994025, 3.700227], [-0.275418, 0.0, 5.8425], [3.029918, 2.7545, 5.8425], [0.0, 0.0, 0.0], [2.7545, 2.7545, 0.0], [0.0, 0.0, 3.895], [2.7545, 2.7545, 3.895], [2.7545, 0.0, 1.9475], [0.0, 2.7545, 1.9475], [2.7545, 0.0, 5.8425], [0.0, 2.7545, 5.8425]]}, "structure_after_relaxing_A": {"symbols": ["O", "O", "O", "O", "O", "O", "O", "O", "O", "O", "O", "O", "Ga", "Ga", "Ga", "Ga", "La", "La", "La", "La"], "cell": [[5.509, 0.0, 0.0], [0.0, 5.509, 0.0], [0.0, 0.0, 7.788001]], "positions": [[1.243878, 1.513764, 7.500747], [3.998378, 1.240736, 0.287254], [1.510622, 4.268264, 7.500747], [4.265122, 3.995236, 0.287254], [0.379071, 0.049131, 1.947], [2.375429, 2.803631, 1.947], [1.243878, 1.513764, 4.181254], [3.998378, 1.240736, 3.606747], [1.510622, 4.268264, 4.181254], [4.265122, 3.995236, 3.606747], [5.129929, -0.049131, 5.841001], [3.133571, 2.705369, 5.841001], [0.0, 0.0, 0.0], [2.7545, 2.7545, 0.0], [0.0, 0.0, 3.894], [2.7545, 2.7545, 3.894], [2.785178, -0.117727, 1.947], [-0.030678, 2.636773, 1.947], [2.723822, 0.117727, 5.841001], [0.030678, 2.872227, 5.841001]]}}], "superlattice": {"thicknesses_A": {"LaGaO₃": 21.4, "PbSn₀.₅Ti₀.₅O₃": 26.8}, "atoms_held": [1, 3, 6, 8, 11, 14, 17, 20, 23, 26, 29, 31, 34, 36, 39, 42, 45, 48, 51, 53, 56, 59, 63, 66, 70, 73, 76, 79, 82, 85, 89, 92, 95, 98, 102, 105, 108, 111, 115, 118], "structure_before_relaxing_A": {"symbols": ["O", "O", "O", "O", "O", "O", "O", "O", "O", "O", "O", "O", "O", "O", "O", "O", "O", "O", "O", "O", "O", "O", "O", "O", "O", "O", "O", "O", "O", "O", "O", "O", "O", "Ga", "Ga", "Ga", "Ga", "Ga", "Ga", "Ga", "Ga", "Ga", "Ga", "Ga", "La", "La", "La", "La", "La", "La", "La", "La", "La", "La", "La", "O", "O", "O", "O", "O", "O", "O", "O", "O", "O", "O", "O", "O", "O", "O", "O", "O", "O", "O", "O", "O", "O", "O", "O", "O", "O", "O", "O", "O", "O", "O", "O", "O", "O", "O", "O", "O", "O", "O", "Sn", "Sn", "Sn", "Ti", "Ti", "Ti", "Ti", "Ti", "Ti", "Ti", "Sn", "Sn", "Sn", "Pb", "Pb", "Pb", "Pb", "Pb", "Pb", "Pb", "Pb", "Pb", "Pb", "Pb", "Pb", "Pb"], "cell": [[5.509, 0.0, 0.0], [0.0, 5.509, 0.0], [-0.008954, -0.125824, 48.213656]], "positions": [[1.234924, 1.38794, 47.926402], [1.243878, 1.513764, 7.500747], [1.243878, 1.513764, 15.288748], [3.998378, 1.240736, 8.075255], [3.998378, 1.240736, 15.863256], [1.501668, 4.14244, 47.926402], [1.510622, 4.268264, 7.500747], [1.510622, 4.268264, 15.288748], [4.265122, 3.995236, 8.075255], [4.265122, 3.995236, 15.863256], [0.379071, 0.049131, 1.947], [0.379071, 0.049131, 9.735001], [0.379071, 0.049131, 17.523002], [2.375429, 2.803631, 1.947], [2.375429, 2.803631, 9.735001], [2.375429, 2.803631, 17.523002], [1.243878, 1.513764, 4.181254], [1.243878, 1.513764, 11.969255], [1.243878, 1.513764, 19.757256], [3.998378, 1.240736, 3.606747], [3.998378, 1.240736, 11.394748], [3.998378, 1.240736, 19.182749], [1.510622, 4.268264, 4.181254], [1.510622, 4.268264, 11.969255], [1.510622, 4.268264, 19.757256], [4.265122, 3.995236, 3.606747], [4.265122, 3.995236, 11.394748], [4.265122, 3.995236, 19.182749], [5.129929, 5.459869, 5.841001], [5.129929, 5.459869, 13.629002], [3.133571, 2.705369, 5.841001], [3.133571, 2.705369, 13.629002], [3.133571, 2.705369, 21.417003], [0.0, 0.0, 0.0], [0.0, 0.0, 7.788001], [0.0, 0.0, 15.576002], [2.7545, 2.7545, 7.788001], [2.7545, 2.7545, 15.576002], [0.0, 0.0, 3.894], [0.0, 0.0, 11.682001], [0.0, 0.0, 19.470002], [2.7545, 2.7545, 3.894], [2.7545, 2.7545, 11.682001], [2.7545, 2.7545, 19.470002], [2.785178, 5.391273, 1.947], [2.785178, 5.391273, 9.735001], [2.785178, 5.391273, 17.523002], [5.478322, 2.636773, 1.947], [5.478322, 2.636773, 9.735001], [5.478322, 2.636773, 17.523002], [2.723822, 0.117727, 5.841001], [2.723822, 0.117727, 13.629002], [0.030678, 2.872227, 5.841001], [0.030678, 2.872227, 13.629002], [0.030678, 2.872227, 21.417003], [1.172857, 1.639741, 23.472537], [1.170102, 1.601026, 31.717661], [1.167347, 1.562311, 39.962785], [3.860046, 1.165782, 23.541039], [3.857291, 1.127067, 31.786163], [3.854536, 1.088352, 40.031287], [3.860735, 1.175461, 0.062755], [1.647576, 4.32386, 23.415529], [1.644821, 4.285145, 31.660653], [1.642066, 4.24643, 39.905777], [4.334765, 3.849901, 23.484031], [4.33201, 3.811186, 31.729155], [4.329255, 3.772471, 39.974279], [4.335454, 3.85958, 0.005747], [0.063932, 5.423784, 25.578803], [0.061177, 5.385069, 33.823927], [0.058422, 5.346354, 42.069051], [2.687813, 2.801, 25.500327], [2.685058, 2.762285, 33.745451], [2.682303, 2.72357, 41.990575], [1.578887, 1.076044, 27.606593], [1.576132, 1.037329, 35.851717], [1.573377, 0.998614, 44.096841], [4.400698, 1.550002, 27.538091], [4.397943, 1.511287, 35.783215], [4.395188, 1.472572, 44.028339], [1.104169, 3.900925, 27.663601], [1.101414, 3.86221, 35.908725], [1.098659, 3.823495, 44.153849], [3.92598, 4.374883, 27.595099], [3.923225, 4.336168, 35.840223], [3.92047, 4.297453, 44.085347], [5.44369, 0.065858, 21.377765], [5.440935, 0.027143, 29.622889], [5.43818, -0.011572, 37.868013], [5.435425, -0.050287, 46.113137], [2.817054, 2.649927, 29.701365], [2.814299, 2.611212, 37.946489], [2.811544, 2.572497, 46.191613], [-0.000689, -0.009679, 23.478284], [-0.003444, -0.048394, 31.723408], [-0.006199, -0.087109, 39.968532], [2.753811, 2.744821, 23.478284], [2.751056, 2.706106, 31.723408], [2.748301, 2.667391, 39.968532], [2.7545, 2.7545, -0.0], [-0.002067, -0.029037, 27.600846], [-0.004822, -0.067752, 35.84597], [-0.007577, -0.106467, 44.091094], [2.752433, 2.725463, 27.600846], [2.749678, 2.686748, 35.84597], [2.746923, 2.648033, 44.091094], [2.734704, -0.042253, 25.542995], [2.731949, -0.080968, 33.788119], [2.729194, 5.389317, 42.033243], [0.01704, 2.758037, 25.536136], [0.014285, 2.719322, 33.78126], [0.01153, 2.680607, 42.026384], [2.772918, 0.022895, 21.413574], [2.770163, -0.01582, 29.658698], [2.767408, -0.054535, 37.903822], [2.764653, -0.09325, 46.148946], [5.487827, 2.69289, 29.665557], [5.485072, 2.654175, 37.910681], [5.482317, 2.61546, 46.155805]]}, "structure_after_relaxing_A": {"symbols": ["O", "O", "O", "O", "O", "O", "O", "O", "O", "O", "O", "O", "O", "O", "O", "O", "O", "O", "O", "O", "O", "O", "O", "O", "O", "O", "O", "O", "O", "O", "O", "O", "O", "Ga", "Ga", "Ga", "Ga", "Ga", "Ga", "Ga", "Ga", "Ga", "Ga", "Ga", "La", "La", "La", "La", "La", "La", "La", "La", "La", "La", "La", "O", "O", "O", "O", "O", "O", "O", "O", "O", "O", "O", "O", "O", "O", "O", "O", "O", "O", "O", "O", "O", "O", "O", "O", "O", "O", "O", "O", "O", "O", "O", "O", "O", "O", "O", "O", "O", "O", "O", "Sn", "Sn", "Sn", "Ti", "Ti", "Ti", "Ti", "Ti", "Ti", "Ti", "Sn", "Sn", "Sn", "Pb", "Pb", "Pb", "Pb", "Pb", "Pb", "Pb", "Pb", "Pb", "Pb", "Pb", "Pb", "Pb"], "cell": [[5.509, 0.0, 0.0], [0.0, 5.509, 0.0], [-0.008954, -0.125824, 48.213656]], "positions": [[1.423375, 1.196917, 48.099036], [1.243878, 1.513764, 7.500747], [1.230304, 1.524685, 15.292247], [3.998378, 1.240736, 8.075255], [3.98274, 1.225024, 15.858266], [1.359029, 3.944396, 48.092482], [1.510622, 4.268264, 7.500747], [1.518645, 4.278489, 15.295052], [4.265122, 3.995236, 8.075255], [4.271477, 3.988093, 15.85635], [0.330823, 0.015192, 1.943012], [0.379071, 0.049131, 9.735001], [0.356854, 0.040118, 17.515111], [2.454046, 2.76575, 1.928819], [2.375429, 2.803631, 9.735001], [2.400658, 2.795014, 17.508424], [1.213479, 1.552887, 4.13771], [1.243878, 1.513764, 11.969255], [1.217711, 1.522768, 19.681087], [3.961351, 1.207361, 3.61208], [3.998378, 1.240736, 11.394748], [4.02687, 1.278317, 19.21045], [1.550383, 4.300809, 4.139179], [1.510622, 4.268264, 11.969255], [1.439439, 4.191684, 19.677084], [4.301502, 3.955935, 3.612101], [4.265122, 3.995236, 11.394748], [4.236399, 4.002269, 19.228503], [5.141675, 5.457547, 5.830856], [5.129929, 5.459869, 13.629002], [3.127523, 2.702636, 5.838504], [3.133571, 2.705369, 13.629002], [3.024854, 2.736693, 21.494839], [-0.003566, -0.033026, -0.052017], [0.0, 0.0, 7.788001], [-0.005935, 0.001458, 15.573158], [2.7545, 2.7545, 7.788001], [2.758615, 2.753542, 15.573389], [-0.00881, 0.006587, 3.875543], [0.0, -0.0, 11.682001], [0.004599, -0.001773, 19.462008], [2.769311, 2.761989, 3.893205], [2.7545, 2.7545, 11.682001], [2.736427, 2.736317, 19.461825], [2.757929, 5.443099, 1.910807], [2.785178, 5.391273, 9.735001], [2.778451, 5.394404, 17.534526], [5.499422, 2.683755, 1.914752], [5.478322, 2.636773, 9.735001], [5.491089, 2.650497, 17.522692], [2.724899, 0.126823, 5.831936], [2.723822, 0.117727, 13.629002], [0.034508, 2.882373, 5.831957], [0.030678, 2.872227, 13.629002], [0.010135, 2.848658, 21.345767], [1.128809, 1.667644, 23.2779], [1.170102, 1.601026, 31.717661], [1.159747, 1.56521, 39.949928], [3.845973, 1.181824, 23.634165], [3.857291, 1.127067, 31.786163], [3.848877, 1.086256, 40.04124], [4.149129, 1.373502, 0.245404], [1.582633, 4.276448, 23.299465], [1.644821, 4.285145, 31.660653], [1.645119, 4.245054, 39.900856], [4.340027, 3.841332, 23.566598], [4.33201, 3.811186, 31.729155], [4.324345, 3.766831, 39.998556], [4.121464, 4.106282, 0.239516], [0.148137, 5.445483, 25.574518], [0.061177, 5.385069, 33.823927], [0.139902, 5.33257, 42.082413], [2.567737, 2.784127, 25.504706], [2.685058, 2.762285, 33.745451], [2.631607, 2.695534, 42.012241], [1.582474, 1.064262, 27.643514], [1.576132, 1.037329, 35.851717], [1.597185, 0.962241, 44.216783], [4.392121, 1.533106, 27.525088], [4.397943, 1.511287, 35.783215], [4.424544, 1.469018, 44.039478], [1.097686, 3.895311, 27.689341], [1.101414, 3.86221, 35.908725], [1.103034, 3.790721, 44.245463], [3.930091, 4.36601, 27.55365], [3.923225, 4.336168, 35.840223], [3.91716, 4.282107, 44.057909], [5.25105, -0.053795, 21.443616], [5.41946, 0.008586, 29.623391], [5.43818, -0.011572, 37.868013], [5.347653, -0.112134, 46.143257], [2.83188, 2.661, 29.697657], [2.814299, 2.611212, 37.946489], [2.94759, 2.590192, 46.201415], [-0.017284, 0.011636, 23.495927], [-0.003444, -0.048394, 31.723408], [-0.010729, -0.089864, 39.987973], [2.785389, 2.752053, 23.430397], [2.751056, 2.706106, 31.723408], [2.742933, 2.660327, 39.96442], [2.71655, 2.723408, -0.055187], [0.005118, -0.028683, 27.612352], [-0.004822, -0.067752, 35.84597], [-0.037708, -0.132106, 44.192461], [2.750074, 2.720961, 27.591916], [2.749678, 2.686748, 35.84597], [2.753686, 2.619981, 44.098631], [2.728571, -0.046754, 25.566103], [2.731949, -0.080968, 33.788119], [2.680207, 5.382733, 42.045161], [0.05138, 2.758525, 25.529672], [0.014285, 2.719322, 33.78126], [0.015166, 2.687726, 42.036642], [2.728658, 0.045227, 21.337503], [2.779568, -0.025251, 29.660914], [2.767408, -0.054535, 37.903822], [2.70972, -0.147958, 46.184546], [5.48414, 2.698782, 29.666695], [5.485072, 2.654175, 37.910681], [5.481864, 2.582301, 46.182911]]}}, "run_times": ["r²SCAN relaxation of a strained layer in the DFT code, 2 runs (20 atoms): 41 to 120 s each on 16 vCPUs (Intel Xeon).", "r²SCAN bands and permittivity of a strained layer in the DFT code (20 atoms): 184 s on 16 vCPUs (Intel Xeon).", "r²SCAN, HSE06, dielectric-dependent hybrid and spin–orbit levels of a strained layer in the DFT code, 2 runs (20 atoms): 123 to 253 s each on 16 vCPUs (AMD EPYC, Intel Xeon).", "r²SCAN relaxation of a strained layer in the DFT code, 2 runs (20 atoms): 37 s each on 16 vCPUs (AMD EPYC).", "r²SCAN bands and permittivity of a strained layer in the DFT code (20 atoms): 237 s on 16 vCPUs (AMD EPYC).", "r²SCAN relaxation of the superlattice (120 atoms): 297 s on 16 vCPUs (Intel Xeon)."]}